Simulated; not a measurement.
{"formula": "HfSnO4", "space_group": "I-4m2", "property": "core-level shift in X-ray photoemission", "of": {"line": "O 1s", "reference": "IrO₂, in space group 136"}, "method": {"name": "r²SCAN without spin–orbit coupling, with a core electron taken out of one atom in a supercell of 54 atoms, and the valence electrons relaxed (ΔSCF). Our own script subtracts the reference crystal's result", "program": "VASP 6.6.1, with our DFT code and pydefect 0.10.1 for a charged supercell's images", "known_error": "In our tests on 16 lines of oxides with a gap, 11 shifts were 0.4 to 1.5 eV above the measured ones, by 1.1 on average, and the others, which were Ti's and those of the narrow-gap Bi₂O₂Se, were up to 0.8 below them."}, "notes": ["The hole leaves the supercell charged. The screening part includes a correction of +0.60 eV for its periodic images, with the electrons' permittivity of 3.8 that our DFT code gives in r²SCAN.", "Counted from the valence band's top, as the known error's measurements of such crystals are too, a shift tells as much of that top as of the atom's charge. Counted from the Fermi level, as most spectra are, the line would lie higher by up to that top's real distance from the conduction band. The top is r²SCAN's, whose error differs between kinds of state, so a small shift between two crystals with unlike tops may be the functional's.", "The sites of O are numbered as the structure lists them, and a value without a site is the mean over its atoms.", "A positive shift is a higher binding energy than the reference's. The initial-state part is from the level's depth in the ground state, and the screening part is positive where the hole is screened less well than in the reference. Satellites, vibrations and surfaces are left out.", "The level's depth is from the crystal's own cell, and the screening part from two runs of the supercell with the same settings, with the hole and without. There the hole's atom is a species of its own, and the others may have softer PAW files.", "The reference was calculated at its measured structure.", "The remaining notes are on the crystal's structure and ground state.", "The gap in r²SCAN is typically 20 to 30% too narrow, by our tests."], "values": {"binding_energy_from_the_valence_band_top_eV": 527.92, "binding_energy_shift_eV": -2.08, "initial_state_part_eV": -3.83, "screening_part_eV": 1.75, "binding_energy_from_the_valence_band_top_by_site_eV": {"O1": 527.87, "O2": 527.98}, "binding_energy_shift_by_site_eV": {"O1": -2.13, "O2": -2.02}, "initial_state_part_by_site_eV": {"O1": -3.86, "O2": -3.81}, "screening_part_by_site_eV": {"O1": 1.72, "O2": 1.78}, "counted_from": "the valence band's top", "reference_counted_from": "the Fermi level"}, "structure": {"cell": {"a": 3.962, "c": 10.615}, "sites": [["Hf", "2a", 0, 0, 0], ["Sn", "2c", 0, 0.5, 0.25], ["O", "4e", 0, 0, 0.202], ["O", "4f", 0, 0.5, 0.0521]], "relaxed_in": "r²SCAN", "starting_structure": "a calculated one from the Alexandria database"}, "ground_state": {"method": "r²SCAN", "program": "our DFT code", "energy_above_hull_meV_per_atom": 75, "magnetic_order": "none"}, "notes_on_the_results": {"notes": ["The remaining notes are on the crystal's structure and ground state.", "Another structure of this formula, one from Alexandria in space group I4_1md, lies 26 meV per atom below the crystal."]}, "run_times": {"this_property": ["Our DFT code, r²SCAN DFPT permittivity and Born charges with their ground state (6 atoms, 128 k-points, further k-points of its own for the field's response): 11 s on 4 vCPUs (Intel Xeon).", "pydefect, image-charge correction: 2 s on 4 vCPUs (Intel Xeon).", "Its runs, timed or not, include those on its reference."]}}